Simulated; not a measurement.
{"formula": "Zn3Ga12Al", "space_group": "P-1", "property": "orbital make-up of the electronic states", "method": {"name": "r²SCAN, with Löwdin's projections of the states", "program": "our DFT code", "known_error": "In our tests on 61 crystals, our DFT code and VASP agreed within 0.05 eV on a centre and 1 point on a share nine times in ten, but another choice of orbitals often changes a share by 10 to 60% of itself, and typically moves a centre by 0.1 eV, or by 0.3 for an early metal's d and 0.7 for a metal's p."}, "notes": ["Our DFT code projects the states on free atoms' orbitals, made orthogonal by Löwdin's method, and our own script averages over energy, so counts and shares are approximate.", "A shell's centre is the mean energy of the middle 80% of its filled states, over all its element's atoms, and its marks are the means around their 10% and 90% points. Its count includes its share of the bonds, so a formally empty shell has one too.", "In our tests against measurement (in arXiv:1505.05245 and arXiv:2007.11150), r²SCAN put the d states of Zn and Cd 1.6 to 3.2 eV too high.", "Energies are from the Fermi level, and states are counted down to −17 eV. A shell may have gaps between its marks, so its centre is a mean and needn't be a level. Weight in a distant band can pull a mark far out, and the centre too.", "Densities of states are of both spins, and are converged to about 5%, except beside narrow peaks and in dips. Those at the Fermi level are averaged over about 0.1 eV, so beside a steep edge they take in its tail.", "The rest of the states lies in shells that aren't named, such as most elements' outer s, or in no orbital, as between the atoms. Most metals' empty p shells aren't projected on, so their neighbours' counts and shares take in part of that weight."], "values": {"filled_shells": {"Zn 3d": {"electrons_per_atom": 9.9, "centre_eV": -7.76, "lower_mark_eV": -8.1, "upper_mark_eV": -7.4}, "Ga 4s": {"electrons_per_atom": 1.2, "centre_eV": -5.86, "lower_mark_eV": -10.2, "upper_mark_eV": -1.4}, "Ga 4p": {"electrons_per_atom": 2.1, "centre_eV": -4.14, "lower_mark_eV": -9.1, "upper_mark_eV": -0.8}, "Al 3p": {"electrons_per_atom": 1.9, "centre_eV": -4.38, "lower_mark_eV": -9.5, "upper_mark_eV": -0.8}}, "states_at_the_fermi_level_per_eV_per_atom": 0.3, "mean_states_per_eV_per_atom_in_ranges_from_the_fermi_level": {"−1.5 to 0 eV": 0.33, "−0.3 to 0 eV": 0.3, "0 to 0.3 eV": 0.31, "0 to 1.5 eV": 0.34}, "shares_at_the_fermi_level_percent": {"Ga 4p": 61, "Ga 4s": 22, "Al 3p": 4, "Zn 3d": 1, "the rest": 12}, "states_at_the_fermi_level_per_eV_per_atom_of_its_element": {"Zn 3d": 0.011, "Ga 4s": 0.085, "Ga 4p": 0.24, "Al 3p": 0.21}}, "structure": {"cell": {"a": 4.311, "b": 6.29, "c": 11.036, "alpha": 92.2, "beta": 80.07, "gamma": 72.41}, "sites": [["Zn", "1a", 0, 0, 0], ["Zn", "2i", 0.0036, 0.7492, 0.2447], ["Ga", "1e", 0.5, 0.5, 0], ["Ga", "1f", 0.5, 0, 0.5], ["Ga", "2i", -0.0004, 0.6268, 0.8753], ["Ga", "2i", 0.0045, 0.1175, 0.3727], ["Ga", "2i", 0.4998, 0.1222, 0.8765], ["Ga", "2i", 0.4989, 0.2524, 0.2508], ["Ga", "2i", 0.5001, 0.3681, 0.6303], ["Al", "1g", 0, 0.5, 0.5]], "relaxed_in": "r²SCAN", "starting_structure": "a calculated one from the Alexandria database"}, "ground_state": {"method": "r²SCAN", "program": "our DFT code", "energy_above_hull_meV_per_atom": 104, "magnetic_order": "none"}, "notes_on_the_results": {"notes": ["Within 1.5 eV of the Fermi level the density of states, per eV and atom and averaged over about 0.1 eV, is highest (0.39) at the upper end of that range. Within 1.5 eV of the Fermi level it is lowest (0.30) at the Fermi level."]}, "run_times": {"this_property": ["Our DFT code, r²SCAN single point with density of states (16 atoms, 216 k-points, 1,056-point k-mesh for the density of states): 2.6 min on 16 vCPUs (Intel Xeon)."]}}